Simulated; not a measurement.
{"formula": "Na3BiO3", "space_group": "I-43m", "property": "elastic stiffness", "method": {"name": "r²SCAN, from the stresses under strains of about 1% with the atoms relaxed, at 0 K", "program": "dft", "known_error": "In our tests of r²SCAN on semiconductors and insulators without moments, the bulk modulus was typically 6% from the measured one (167 crystals), and the shear modulus 4%, mostly too high (57)."}, "notes": ["The constants are the independent ones, in Voigt's notation.", "The first three moduli are a polycrystal's, as Hill's means of Reuss's and Voigt's bounds, and they give the sound speeds and the Debye temperature. The hydrostatic bulk modulus is a single crystal's, in the limit of zero pressure. The minimum conductivity is Cahill's estimate of what vibrations alone would carry in the same solid fully disordered, at high temperature, and isn't the crystal's.", "An elastically stable crystal can still have unstable vibrations.", "The values leave out spin–orbit coupling.", "The remaining notes are on the crystal's structure and ground state.", "With spin–orbit coupling a gap in r²SCAN is usually too narrow, so it needn't be nearer the real one than the gap without."], "caution": "The crystal's structure or ground state is in some doubt; see the notes after the results.", "values": {"bulk_modulus_GPa": 45.0, "shear_modulus_GPa": 28.9, "young_modulus_GPa": 71.4, "poisson_ratio": 0.24, "elastically_stable": true, "elastic_constants_GPa": {"C11": 81.9, "C12": 26.6, "C44": 29.8}, "density_g_per_cm3": 4.88, "hydrostatic_bulk_modulus_GPa": 45.0, "bulk_modulus_bounds_GPa": [45.0, 45.0], "shear_modulus_bounds_GPa": [28.9, 28.9], "universal_anisotropy_index": 0.01, "bulk_over_shear_modulus": 1.56, "young_moduli_along_x_y_z_GPa": [68.9, 68.9, 68.9], "linear_compressibilities_along_x_y_z_per_TPa": [7.4, 7.4, 7.4], "longitudinal_sound_speed_km_per_s": 4.14, "transverse_sound_speed_km_per_s": 2.43, "mean_sound_speed_km_per_s": 2.7, "debye_temperature_K": 320, "minimum_lattice_thermal_conductivity_W_per_m_K": 0.79}, "structure": {"cell": {"a": 9.606}, "sites": [["Na", "24g", 0.1229, 0.1229, 0.4021], ["Bi", "8c", 0.3575, 0.3575, 0.3575], ["O", "24g", 0.1289, 0.1289, 0.6436]], "relaxed_in": "r²SCAN", "starting_structure": "a calculated one from the Materials Project"}, "ground_state": {"method": "r²SCAN", "program": "dft", "energy_above_hull_meV_per_atom": 0, "magnetic_order": "none"}, "notes_on_the_results": {"notes": ["The remaining notes are on the crystal's structure and ground state.", "Learned potentials relaxed some other structures of this formula and put them higher, and DFT didn't calculate them, so one may still be lower.", "Without spin–orbit coupling, a wide gap in r²SCAN of an oxide of Bi is typically within about 10% of the measured edge of absorption."]}, "run_times": {"this_property": ["r²SCAN relaxation in a fixed cell for the elastic constants, 3 runs (28 atoms, 4×4×4 k-mesh): from 10 s (1 step) to 39 s (4 steps) on 16 vCPUs (AMD EPYC), summing to 83 s."]}}